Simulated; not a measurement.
{"formula": "K4MgPu3O12", "space_group": "Im-3m", "property": "relaxed structure and formation energy", "method": {"name": "r²SCAN", "program": "dft", "known_error": "On compounds of Pa to Cm in our tests, with or without rVV10, it missed over 50 measured formation enthalpies by 0.07 to 0.08 eV per atom and 147 volumes by 2.2% on average."}, "notes": ["A learned potential took the relaxation's first steps, and DFT finished it. No distortion of lower symmetry was looked for, except any that an order of spins or orbitals brings, so the crystal may be unstable against one.", "The values with spin–orbit coupling rest on a further run, with no atom moved and the spins started along c. All the others leave it out. With Pa to Cm we haven't tested the coupling's effect on the formation energy against measurement, and it can differ much between functionals and between programs.", "The hull is built from a list of measured and predicted phases of these elements, in the same method. Most of those were relaxed by a learned potential and then loosely by DFT, which in a few left the potential's cell as it was.", "In our tests the cohesive energies of Th to Cm missed by up to 1 eV per atom.", "The density takes Pu's mass number as 244.", "A label such as O1 counts that element's sites, in the structure's order.", "The formation energy is relative to bcc K, hcp Mg, distorted δ-Pu (not its usual form, antiferromagnetic in r²SCAN, unlike the real metal) and O₂ molecules.", "Our list of phases has no other structure of this formula, so none was compared.", "A partly filled 5f shell has several states in r²SCAN, and a calculation can end in one that is up to 0.1 eV per atom above the lowest, with another gap and another ranking of the magnetic orders.", "The moments on plutonium are the spins alone, without the orbital moment, which opposes the spin and is usually as large or larger. The real moments on plutonium, and their order, may be quite different, or they may vanish.", "Plutonium has no stable isotope, so this crystal is radioactive.", "Its two gaps alone don't show whether spin–orbit coupling has inverted the bands.", "With spin–orbit coupling a gap in r²SCAN is usually too narrow, unless the bands are inverted, so it needn't be nearer the real one than the gap without.", "r²SCAN can choose the wrong magnetic order, or give one to a crystal that really has none."], "values": {"formation_energy_eV_per_atom": -2.574, "energy_above_hull_meV_per_atom": 42, "cohesive_energy_eV_per_atom": 5.02, "band_gap_eV": 0.38, "density_g_per_cm3": 6.26, "volume_Å3_per_atom": 14.66, "magnetic_order": "ferromagnetic", "kind_of_order_is_decided_in_this_method": true, "net_moment_μB_per_formula_unit": 6.0, "formation_energy_with_spin_orbit_eV_per_atom": -2.646, "band_gap_with_spin_orbit_eV": 0.11, "dimensions_of_bonding": 3, "is_polar": false, "nearest_neighbours_Å": {"Pu–O": 1.95, "Mg–O": 2.23, "K–O": 2.96}, "neighbours": {"K": "12 O at 2.96 Å [KO₁₂ cuboctahedron]", "Mg": "6 O at 2.23 Å [MgO₆ octahedron]", "Pu": "6 O (2 at 1.95 and 4 at 2.09 Å) [PuO₆ octahedron]", "O1": "2 Pu at 2.09 Å (180° apart) and 4 K at 2.96 Å", "O2": "1 Pu at 1.95 Å, 1 Mg at 2.23 Å and 4 K at 2.96 Å"}, "shortest_distances_of_other_pairs_Å": {"K–Mg": 3.62, "K–Pu": 3.62}, "lowest_mixture_of_other_formulas": [{"formula": "K2Pu2O7", "space_group": "P-1", "share_of_atoms": 0.55, "formation_energy_eV_per_atom": -2.639, "structure_is_by_analogy": true}, {"formula": "K2PuO4", "space_group": "I4/mmm", "share_of_atoms": 0.35, "formation_energy_eV_per_atom": -2.475, "structure_is_from": "the Materials Project"}, {"formula": "MgO", "space_group": "Fm-3m", "share_of_atoms": 0.1, "formation_energy_eV_per_atom": -2.973, "structure_is_from": "the Materials Project"}], "energy_above_that_mixture_meV_per_atom": 42}, "structure": {"cell": {"a": 8.371}, "sites": [["K", "8c", 0.25, 0.25, 0.25], ["Mg", "2a", 0, 0, 0], ["Pu", "6b", 0, 0.5, 0.5], ["O", "12d", 0.25, 0, 0.5], ["O", "12e", 0.2667, 0, 0]], "relaxed_in": "r²SCAN", "before_relaxation": {"source": "a calculated one from the Alexandria database", "space_group": "Im-3m", "cell": {"a": 8.448}, "sites": [["K", "8c", 0.25, 0.25, 0.25], ["Mg", "2a", 0, 0, 0], ["Pu", "6b", 0, 0.5, 0.5], ["O", "12d", 0.25, 0, 0.5], ["O", "12e", 0.2661, 0, 0]]}}, "notes_on_the_results": {"notes": ["Through its 6 O, Mg shares corners with 6 Pu. Through its 6 O, Pu shares corners with 2 Mg and 4 Pu (Pu–O–Pu 180°). That count leaves out K.", "Whether the band gap is direct is left open, since the calculated cell is nearly 4 copies of a smaller one, whose bands it folds together. r²SCAN puts the filled 5f levels of plutonium too high and the empty ones too low, so the real gap may be much wider than r²SCAN's, as it was by 1.5 to 2 eV in our tests of three dioxides."]}, "run_times": {"relaxation_and_ground_state": ["The learned potential PET-OMat, first guess at the structure, which DFT may not use (20 atoms): 8 s on 4 vCPUs (Intel Xeon).", "r²SCAN single point, 6 runs: from 19 s (20 atoms, 4×4×4 k-mesh, spin-polarised, light settings) to 42 s (40 atoms, 32 k-points, spin-polarised, light settings) on 4 vCPUs (Intel Xeon), summing to 3.3 min.", "r²SCAN single point, 13 runs (spin-polarised): from 16 s (20 atoms, 6×6×6 k-mesh) to 3.3 min (80 atoms, 16 k-points, light settings) on 16 vCPUs, summing to 16 min.", "r²SCAN relaxation (20 atoms, 4×4×4 k-mesh, spin-polarised, 4 steps): 39 s on 16 vCPUs (Intel Xeon).", "r²SCAN single point with band energies, 3 runs (20 atoms, spin-polarised): from 11 s (4×4×4 k-mesh, bands at 14 k-points) to 33 s (256 k-points, bands at 29 k-points) on 16 vCPUs (Intel Xeon), summing to 68 s.", "r²SCAN+SOC single point with band energies, 2 runs (20 atoms, 4×4×4 k-mesh): 2.1 min (bands at 14 k-points) and 6.1 min (with a search for the band edges over many further k-points) on 16 vCPUs (Intel Xeon).", "Together these used 7.2 vCPU-hours."]}}